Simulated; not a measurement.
{"film": "NiSi2", "face": "NiSi₂(111)", "precursor": "Ni(acac)2", "co_reactants": ["Si2Cl6", "H2"], "abbreviations": {"Hacac": "acetylacetone (enol), C5H8O2", "acac": "acetylacetonate, C5H7O2"}, "about": "A calculated cycle of thermal atomic layer deposition (ALD), in growth on one face of the film itself, so it says nothing of nucleation on another material. Its values are calculated, and use a measurement only where they say so. The precursor and the process may never have been tried, and volatility wasn't calculated. * marks an adsorbed species, (g) a gas and (s) a solid. Formulas show which atoms are joined, and no multiple bonds.", "caveat": "In rev-vdW-DF2's tests of this slab with Cl, CO and an adatom, a finer k-mesh than the energies' moved an energy of adsorption by up to 0.02 eV (2.5%), a wider cell (where the site was the same) by 0.009 eV (1.1%), and more held layers by 0.01 eV (1.2%), where the percentages are of those energies' mean size.", "series": ["Thermal ALD on NiSi₂(111) with Si2Cl6 and then H2, in which the metal's precursor changes", "Thermal ALD on NiSi₂(111) from Ni(acac)2, in which the co-reactant changes", "Thermal ALD from Ni(acac)2 and Si2Cl6 and then H2, in which the film or its face changes"], "conditions": "Ni(acac)2 at 10 Pa for 2 s, then Si2Cl6 at 100 Pa for 10 s, then H2 at 100 Pa for 10 s, each followed by 5 s in vacuum.", "method": {"slab": "The slab was cut from the crystal at rev-vdW-DF2's lattice (a = 5.437 Å), and is 10.9 Å thick, with its lowest 50% of atoms held and Si outermost. In rev-vdW-DF2 it had the lowest surface energy of 18 endings of 9 low-index faces that aren't polar, each in its smallest cell, at chemical potentials midway between those of the film's equilibria with its two neighbouring solids.", "dft": "Plane-wave PAW DFT in our DFT code. Each adsorbed fragment and each step was calculated alone on a slab about 11 to 14 Å wide. Learned potentials proposed poses and paths, and rev-vdW-DF2 gave the structures and the adsorbates' harmonic vibrations. r²SCAN+rVV10, optB88-vdW and RPBE are single points on those. optB88-vdW is close kin to rev-vdW-DF2, so their agreement shows little. RPBE has no dispersion, and can leave a molecule unbound on those structures, which acts as a false barrier to its landing, so its kinetics means little for bulky precursors.", "network": "The steps were listed by rule: the loss of each ligand, the scissions of small fragments, chosen transfers of H and of ligands, and the ways to volatile products. A step outside that list may be faster. A metal complex or silane that any of our cycles doses is taken only in the pose in which it lands, even where a step makes it on the face. Some have a form that is lower by 0.2 to about 2 eV, so such a step can be far too slow. A larger ligand breaks down only by the one or two routes that a rough search with the learned potential PET-MAD found easiest, and takes H in one order. That choice matters: for one Ru precursor, adding other cycles' carbon fragments cut the growth 7 to 600 times, and the precursor's own deposition thousands of times.", "rates": "Harmonic transition-state theory, on the adsorbates' own modes less a saddle's lowest, with those under 50 cm⁻¹ raised to that, and ideal gases with their full entropy. There's no tunnelling, and equivalent paths count once. Diffusion and a molecule's landing in its adsorbed state are assumed to have no barrier. An atom joins or leaves a solid, with no barrier, as a bare adatom. On a flat face a lone one usually lies well above the solid, so the last ligand may leave more easily at a real step or island. A metal atom can also do so with one of the face's O, as at a kink, and in a further run with one halogen. Either can give etching, which may or may not be real. Where DFT's layers of a compound film's own elements, or of Al or Zn, gather into islands, atoms also pass straight between those and the solids, which can speed etching as well as growth, though a step's values are a lone adatom's. Other atoms first have to leave theirs.", "simulation": "Our own mean-field rate equations, with 15 sites a nm² and nothing fitted to measurements, ran from the clean face for up to 100 cycles. Residues can go on building up for thousands, so even a growth that isn't marked as still changing may later fall, or stop. By-products never return, one with a metal, Si or B but no C or H leaves no faster than its vapour pressure in that functional allows (where it isn't also a reactant, and the calculated solids and 100 Pa of O2 can make it up; RPBE's is often many powers of ten above the others', and can give false etching), and the face keeps its structure. In a cycle, residues stay on top and block the face, and a solid that their chemical potentials favour is only noted. The precursor was also run by itself, on the steps that all its cycles on this face share, and once more with its metal's carbides, nitrides, oxides and phosphides free to grow and one atomic layer of the film within reach. Any carbon of its own can also become graphite, with no barrier, in a third such run, and in no other. In those three its own O, and its N except on a nitride, are crowded as its other fragments are. No other solid has a surface of its own, so the model can miss the growth of an oxide that ends a real window. The cycles ended sooner only where they repeated exactly, or were very slow to integrate. Any others are marked as still changing if their deposit varied by over 5% plus 0.005 atoms a nm² in the last 30, unless they swing. A swing's mean can depend on the time steps. The metal and each calculated compound of the film's two elements can grow, with no barrier to nucleation or to mixing, though a bare metal atom reaches a compound only through its pure solid, and one atomic layer of the earlier film can react in each cycle, or in the whole of a reactant's run by itself. Many windows rest on that depth. Si or B that nothing takes up stays adsorbed, so its dose limits itself by assumption. Bare foreign adatoms that are under 1e-20 a site name no solid, unless the face also holds islands of them, or bare carbon chains.", "crowding": "A fragment's binding weakens as in DFT's layers of it, or of one with the same two or more atoms other than H, and steeply beyond the densest, which a small cell can make too sharp for a large ligand. Any other, and NH3, is raised by the layer's spreading pressure times its van der Waals footprint, and if it's volatile by at most its binding. Any attraction in DFT's layers is left out, unless single atoms gather into islands. A gas with a calculated vapour pressure counts as volatile above 1e-4 Pa, a sharp switch that can itself start or stop the growth. Only this cycle's own layers lend their curves, so another cycle on this face may crowd the same fragment differently. A molecule that may lie on top of the layer takes almost no room, so one that evaporates slowly can pile up past a layer. A metal complex's saddle is raised as its reactants are, and any other by the mean of its two sides. There are no hydrogen bonds between unlike species, so NH3 and H2O are hindered too much. In 5678 of our rev-vdW-DF2 calculations of a fragment or a saddle in a layer of another, made after this rule was chosen, the mean rise was 0.52 eV, and 0.80 eV by this rule, whose mean error was 0.50 eV (77% of the rises' mean size). 40% of those layers were of O, CO, Cl or F, and 75% on pure metals. A full layer can jam, since a step's products need their whole size in it, which can give a false lack of growth. Growth can be very sensitive to those sizes: making one residue 7% smaller cut one cycle's a hundredfold, and giving fragments that differ only in H their own sizes, in place of one, moved some onsets by over 200 K, in several functionals alike. The model also assumes that H crowds only H, that bare metal atoms crowd only each other, that a co-reactant's own O, N, halogen, Si, B, Al or Zn species crowd only each other (but for O beside a halide or oxide precursor), and that all the rest crowd each other. In DFT's layers those groups do crowd each other. The assumption stands in for a real layer's defects and for reactions on top of it, so the groups' amounts can add up to more than a real face holds. One further run has a single group. Where a layer was calculated in two cells, and its lone fragment binds more strongly in the wider one than in the narrower, that gain is left out, as is any smaller repulsion."}, "checks_against_measurements": ["This model missed our pass mark against published processes (70% of each outcome right, and temperatures within 50 K, better than guessing their median and 75% in order). So did an earlier version, whose cases guided its changes. It ran at its own doses, on flat faces, and is fitted to no case, but wasn't built blind to any. Growth counted, self-limited or not, at any temperature that the paper tried, unless one foreign solid stayed favoured. The figures are rev-vdW-DF2's. Its new cases are too few for a pass. Of 6 processes that grew the metal, it grew it in 3, but all of those are just old cases with one more dose. In 6 that grew an oxide or a nitride, it grew no metal, but nothing else either. For 7 precursors, its temperatures of decomposition were a mean 219 K from the published ones (42% of the absolute temperature; +162 K with its sign), or 120 K (23%; +40 K) if their carbon can become graphite, against 85 K for guessing their median. Many of the published ones are only upper bounds, and one is disputed. On the old cases, which are no test of the changes, it grew the metal in 19 of the 24 that did (RPBE in 4, and rev-vdW-DF2 in 2 if every adsorbate crowds every other), and wrongly in 3 of the 11 that didn't. It was off by 78 K (16%; +58 K) in 18 lowest reported temperatures of growth, against 47 K for guessing, and by 267 K (50%; +255 K) in 8 of decomposition, or 126 K (24%; +37 K) with graphite, against 86 K. Temperatures outside 50 to 650 °C count as those ends, and without graphite 9 of the 15 precursors didn't decompose below 650 °C. Most of the processes that grew the metal burn the ligands of Ru, Rh or Ir, and none confirms the model's growth from a chloride, or of a silicide or an aluminide.", "Against the tabulated enthalpies of 26 whole reactions of 12 precursors (halides, carbonyls and RuO₄), for each molecule of precursor, the mean absolute error was 1.57 eV (47% of the mean size) in rev-vdW-DF2, 1.59 (47%) in r²SCAN+rVV10, 1.94 (57%) in optB88-vdW and 1.76 (52%) in RPBE. Every one was too far uphill in every method, so the methods' spread doesn't show this error. VASP repeated three of them in all but RPBE, and was a further 0.05 to 0.36 eV uphill (2% to 13% of the error). In rev-vdW-DF2, 93 differences between them of over 0.3 eV (5.1 on average) were 15% off, and 95% had the right sign. So rev-vdW-DF2 missed our pass mark (0.5 eV and 15%). For 3 that burn two precursors' ligands, the mean absolute error was 5.53 eV (8.9% of the mean size) in rev-vdW-DF2, 4.46 (7.1%) in r²SCAN+rVV10, 5.67 (9.1%) in optB88-vdW and 4.88 (7.8%) in RPBE. So rev-vdW-DF2 missed our pass mark (the same).", "Against 15 barriers of small molecules on Ru, Rh, Ir and NiAl, derived from measurements (three are those of functionals that match molecular beams, one of them RPBE), the mean absolute error was 0.41 eV (46% of the mean size) in rev-vdW-DF2, 0.50 (55%) in r²SCAN+rVV10, 0.35 (39%) in optB88-vdW and 0.16 (18%) in RPBE. On average rev-vdW-DF2 put the 7 from the gas 0.56 eV (77%) too low, the 5 splittings on the surface 0.29 eV (31%) too low and the 3 recombinations 0.28 eV (22%) too high. In rev-vdW-DF2, 29 differences between them of over 0.2 eV (0.87 on average) were 58% off, and 86% had the right sign. So rev-vdW-DF2 missed our pass mark (0.2 eV and 25%, with differences under 50% off and 85% right in sign). RPBE met it. Trends between faces are barely tested. No measured case had a halogen, a precursor or a large ligand, or was on Mo or a silicide.", "Against 9 binding energies of H, O and small molecules on Ru, Rh and Ir, derived from measurements, the mean absolute error was 0.33 eV (29% of the mean size) in rev-vdW-DF2, 0.49 (43%) in r²SCAN+rVV10, 0.33 (29%) in optB88-vdW and 0.29 (25%) in RPBE. In rev-vdW-DF2, all of them were too strong. RPBE's error is mostly that of NH₃ and two alkanes, which it binds too weakly or not at all. In rev-vdW-DF2, 7 differences between them of over 0.2 eV (0.61 on average) were 25% off, and 100% had the right sign. So rev-vdW-DF2 missed our pass mark (0.2 eV and 25%, with differences under 50% off and 85% right in sign). Trends between faces are barely tested. No measured case had a halogen, a precursor or a large ligand, or was on Mo or a compound."], "this_network": {"fragments": 83, "steps": {"with a saddle": 113, "with no saddle on their lowest proposed path": 2, "with an estimated top": 5, "dropped, since a fragment of theirs falls apart by itself": 2}, "layers": 17}, "how_steps_are_given": "Each functional's list is the reaction energy and the barrier (electronic, in eV), and log10 of the rate constant per second at 200, 300 and 400 °C. All are for the bare face, and count from reactants that lie apart, so crowding changes them. A rate is the constant times each reactant's coverage, and a landing's is for one site at its dose's pressure. The bonds and the prefactor are rev-vdW-DF2's, and the prefactor goes with the electronic barrier at 300 °C. The lists of fastest steps rank only scissions, chosen transfers and desorption, and not additions or most other reverse steps, which may be faster.", "cycle": {"simulation": "rev-vdW-DF2's at 525 °C", "outcome": "self-limited growth, off the film's composition, with solid SiO2 favoured", "its last cycle's balance for each Ni atom, to two figures, without traces but with side reactions, which an endless supply of gas can make huge": "Ni(acac)2(g) + 3.6 Si2Cl6(g) + 5.7 H2(g) → 0.085 Ni3Si2(s) + 0.34 Ni2Si(s) + 0.054 NiSi(s) + 1.6 CH3C(O)CHCCH2(g) + 0.43 CH3CCH(g) + 6.7 SiCl2(g) + 0.4 C2H2(g) + 8.4 HCl(g) + 2.4 H2O(g)", "route": "One closed route along that cycle's net flows, for one unit of Ni2Si. Others run beside it, so its net reaction needn't be the balance.", "net": {"reaction": "2 Ni(acac)2(g) + 1/2 Si2Cl6(g) + 7/2 H2(g) → Ni2Si(s) + 4 CH3C(O)CHCCH2(g) + 3 HCl(g) + 4 H2O(g)", "electronic energy, and free energy at 200, 300 and 400 °C with each gas at 1 bar, in eV": {"rev-vdW-DF2": [7.35, 2.42, 1.43, 0.46], "r²SCAN+rVV10": [8.31, 3.38, 2.39, 1.42], "optB88-vdW": [7.89, 2.97, 1.98, 1.0], "RPBE": [5.78, 0.86, -0.13, -1.11]}, "agreement": "The functionals disagree on the sign at 300 °C, where they differ by up to 2.52 eV, or 170% of its mean size.", "by_other_methods": {"about": "Enthalpy at 298 K, partly from measurement. The gases and the solid's free atoms are in each method, in Gaussians, with rev-vdW-DF2's vibrations. The atoms condense by their elements' measured enthalpies of sublimation (CRC Handbook, 2000), and a compound forms from its elements in rev-vdW-DF2. It has no spin–orbit coupling, whose lowering of a heavy atom would put deposition further downhill. No rate or simulation uses it. Against the tabulated enthalpies of 12 reductions of gaseous halides and oxides by H₂, the mean absolute error was 0.46 eV (20% of the mean size) in ωB97M-V, 0.55 (23%) in ωB97M(2) and 0.35 (15%) in CCSD(T). So ωB97M-V missed our pass mark (0.5 eV and 15%). On the 26 reactions by which the slabs' methods were checked, the mean absolute error was 0.72 eV (21% of the mean size) in ωB97M-V, 0.85 (25%) in ωB97M(2) and 0.32 (9.4%) in CCSD(T). On the 3 that burn ligands, the mean absolute error was 1.68 eV (2.7% of the mean size) in ωB97M-V, 1.68 (2.7%) in ωB97M(2) and 0.32 (2.1%) in CCSD(T) (on the 1 that gave a value). No scored case had Rh or Ir. The double hybrid ωB97M(2) can break down on Ni and Co complexes: it gives 4.0 eV for Ni(CO)4 → Ni + 4 CO, over twice CCSD(T)'s 1.9. No scored case had Co.", "enthalpy_at_25_°C_eV": {"CCSD(T)": 6.85, "ωB97M-V": 6.36, "ωB97M(2)": 7.83}}}, "doses": [{"dose": "Ni(acac)2", "sum": "2 Ni3Si2(s) + 2 Ni(acac)2(g) → 4 Ni2Si(s) + 4 CH3C(O)CHCCH2(g) + 2 H2(g) + 4 O*", "steps": [{"step": "Ni(acac)2(g) → Ni(acac)2*", "times": "2", "rev-vdW-DF2": [-1.79, 0.0, 3.7, 3.7, 3.6], "r²SCAN+rVV10": [-2.41, 0.0, 3.7, 3.7, 3.6], "optB88-vdW": [-1.97, 0.0, 3.7, 3.7, 3.6], "RPBE": [0.11, 0.11, -3.3, -2.9, -2.7]}, {"step": "Ni(acac)2* → Ni(acac)* + acac*", "times": "2", "note": "Its lowest proposed path only rose, with no saddle, so the barrier is a lower bound for that path.", "rev-vdW-DF2": [-1.74, 0.15, 9.5, 9.7, 9.9], "r²SCAN+rVV10": [-1.32, 0.25, 8.4, 8.8, 9.1], "optB88-vdW": [-1.65, 0.14, 9.6, 9.8, 9.9], "RPBE": [-1.58, 0.58, 4.9, 5.9, 6.6], "log10_prefactor": 11.0}, {"step": "Ni(acac)* → Ni* + acac*", "times": "2", "rev-vdW-DF2": [0.15, 0.26, 10.5, 11.0, 11.3], "r²SCAN+rVV10": [0.12, 0.28, 10.3, 10.8, 11.2], "optB88-vdW": [0.16, 0.24, 10.7, 11.1, 11.5], "RPBE": [-0.02, 0.14, 11.7, 12.0, 12.2], "bonds_at_the_saddle": "Ni–C 2.97 Å", "log10_prefactor": 13.3}, {"step": "acac* → CH3C(O)CHC(CH2)O* + H*", "times": "4", "rev-vdW-DF2": [0.02, 0.56, 7.3, 8.1, 8.7], "r²SCAN+rVV10": [-0.05, 0.58, 7.1, 8.0, 8.5], "optB88-vdW": [-0.05, 0.56, 7.4, 8.2, 8.7], "RPBE": [0.1, 0.72, 5.6, 6.7, 7.5], "bonds_at_the_saddle": "C–H 1.57 Å", "log10_prefactor": 13.1}, {"step": "CH3C(O)CHC(CH2)O* → CH3C(O)CHCCH2* + O*", "times": "4", "rev-vdW-DF2": [0.05, 6.1, 7.2, 8.0], "r²SCAN+rVV10": [0.01, 0.73, 5.1, 6.4, 7.3], "optB88-vdW": [0.07, 0.57, 6.7, 7.7, 8.4], "RPBE": [0.12, 0.61, 6.4, 7.4, 8.2], "bonds_at_the_saddle": "C–O 2.19 Å", "log10_prefactor": 12.8}, {"step": "CH3C(O)CHCCH2* → CH3C(O)CHCCH2(g)", "times": "4", "rev-vdW-DF2": [2.82, 2.82, -9.1, -4.0, -0.4], "r²SCAN+rVV10": [3.18, 3.18, -13.0, -7.2, -3.2], "optB88-vdW": [2.82, 2.82, -9.1, -4.0, -0.5], "RPBE": [1.54, 1.54, 4.6, 7.3, 9.2], "log10_prefactor": 20.8}, {"step": "2 Ni3Si2(s) → 3 Ni2Si(s) + Si*", "reaction_energy_eV": {"rev-vdW-DF2": 0.36, "r²SCAN+rVV10": 0.49, "optB88-vdW": 0.22, "RPBE": 0.26}}, {"step": "2 H* → H2*", "times": "2", "rev-vdW-DF2": [0.52, 1.32, 0.0, 2.3, 3.9], "r²SCAN+rVV10": [0.79, 1.58, -2.8, 0.0, 1.9], "optB88-vdW": [0.54, 1.36, -0.5, 1.9, 3.5], "RPBE": [0.45, 1.36, -0.5, 1.9, 3.5], "bonds_at_the_saddle": "H–H 1.08 Å", "log10_prefactor": 13.9}, {"step": "H2* → H2(g)", "times": "2", "rev-vdW-DF2": [0.05, 0.05, 11.3, 11.2, 11.1], "r²SCAN+rVV10": [0.04, 0.04, 11.4, 11.3, 11.2], "optB88-vdW": [0.06, 0.06, 11.1, 11.1, 11.0], "RPBE": [-0.02, 0.0, 12.0, 11.8, 11.6], "log10_prefactor": 11.6}, {"step": "Ni* → Ni(s)", "times": "2", "reaction_energy_eV": {"rev-vdW-DF2": 0.28, "r²SCAN+rVV10": 0.28, "optB88-vdW": 0.23, "RPBE": 0.4}}, {"step": "1/2 Ni(s) + Si* → 1/2 NiSi2(s)", "times": "4", "reaction_energy_eV": {"rev-vdW-DF2": -0.59, "r²SCAN+rVV10": -0.73, "optB88-vdW": -0.47, "RPBE": -0.49}}, {"step": "2/3 NiSi2(s) → 1/3 Ni2Si(s) + Si*", "times": "3", "reaction_energy_eV": {"rev-vdW-DF2": 0.22, "r²SCAN+rVV10": 0.38, "optB88-vdW": 0.13, "RPBE": 0.14}}]}, {"dose": "Si2Cl6", "sum": "3 Ni2Si(s) + 1/2 Si2Cl6(g) → 2 Ni3Si2(s) + 3 Cl*", "steps": [{"step": "Si2Cl6(g) → Si2Cl6*", "times": "1/2", "rev-vdW-DF2": [-0.49, 0.0, 4.7, 4.6, 4.2], "r²SCAN+rVV10": [-0.51, 0.0, 4.7, 4.7, 4.3], "optB88-vdW": [-0.65, 0.0, 4.7, 4.7, 4.6], "RPBE": [0.38, 0.38, -4.0, -3.1, -2.4]}, {"step": "Si2Cl6* → SiCl2SiCl3* + Cl*", "times": "1/2", "rev-vdW-DF2": [-1.06, 5.7, 6.9, 7.7], "r²SCAN+rVV10": [-1.15, 0.8, 3.9, 5.4, 6.4], "optB88-vdW": [-1.06, 0.64, 5.6, 6.8, 7.6], "RPBE": [-0.78, 1.09, 0.8, 2.8, 4.2], "bonds_at_the_saddle": "Si–Cl 2.16 Å", "log10_prefactor": 12.4}, {"step": "SiCl2SiCl3* → SiCl3* + SiCl2*", "times": "1/2", "note": "In DFT further bonds parted beyond its top.", "rev-vdW-DF2": [-0.27, 0.56, 6.9, 7.9, 8.6], "r²SCAN+rVV10": [-0.26, 0.72, 5.2, 6.5, 7.5], "optB88-vdW": [-0.24, 0.57, 6.8, 7.8, 8.6], "RPBE": [-0.17, 0.89, 3.4, 5.0, 6.2], "bonds_at_the_saddle": "Si–Si 2.88 Å", "log10_prefactor": 12.9}, {"step": "SiCl3* → SiCl2* + Cl*", "times": "1/2", "rev-vdW-DF2": [0.07, 0.85, 3.6, 5.1, 6.2], "r²SCAN+rVV10": [0.15, 1.01, 1.8, 3.7, 5.0], "optB88-vdW": [0.09, 0.93, 2.7, 4.4, 5.6], "RPBE": [0.03, 1.05, 1.4, 3.3, 4.7], "bonds_at_the_saddle": "Si–Cl 2.32 Å", "log10_prefactor": 12.6}, {"step": "SiCl2* → SiCl* + Cl*", "rev-vdW-DF2": [-0.21, 0.19, 10.7, 11.0, 11.2], "r²SCAN+rVV10": [-0.26, 0.22, 10.4, 10.8, 11.0], "optB88-vdW": [-0.19, 0.22, 10.3, 10.7, 11.0], "RPBE": [-0.19, 0.22, 10.3, 10.7, 11.0], "bonds_at_the_saddle": "Si–Cl 2.41 Å", "log10_prefactor": 12.7}, {"step": "SiCl* → Cl* + Si*", "rev-vdW-DF2": [-0.56, 0.34, 9.0, 9.7, 10.1], "r²SCAN+rVV10": [-0.58, 0.38, 8.5, 9.2, 9.7], "optB88-vdW": [-0.59, 0.35, 8.9, 9.5, 10.0], "RPBE": [-0.55, 0.43, 8.1, 8.9, 9.4], "bonds_at_the_saddle": "Si–Cl 3.57 Å", "log10_prefactor": 12.6}, {"step": "3 Ni2Si(s) + Si* → 2 Ni3Si2(s)", "reaction_energy_eV": {"rev-vdW-DF2": -0.36, "r²SCAN+rVV10": -0.49, "optB88-vdW": -0.22, "RPBE": -0.26}}]}, {"dose": "H2", "sum": "11/2 H2(g) + 3 Cl* + 4 O* → 3 HCl(g) + 4 H2O(g)", "steps": [{"step": "H2(g) → H2*", "times": "11/2", "rev-vdW-DF2": [-0.05, 0.0, 5.8, 5.7, 5.7], "r²SCAN+rVV10": [-0.04, 0.0, 5.8, 5.7, 5.7], "optB88-vdW": [-0.06, 0.0, 5.8, 5.7, 5.7], "RPBE": [0.02, 0.02, 5.8, 5.7, 5.7]}, {"step": "H2* → 2 H*", "times": "11/2", "rev-vdW-DF2": [-0.52, 0.8, 1.8, 3.0, 3.9], "r²SCAN+rVV10": [-0.79, 0.79, 1.9, 3.2, 4.0], "optB88-vdW": [-0.54, 0.83, 1.5, 2.8, 3.7], "RPBE": [-0.45, 0.91, 0.6, 2.1, 3.1], "bonds_at_the_saddle": "H–H 1.08 Å", "log10_prefactor": 10.1}, {"step": "Cl* + H* → HCl*", "times": "3", "rev-vdW-DF2": [1.38, 1.63, -3.2, -0.4, 1.7], "r²SCAN+rVV10": [1.62, 1.89, -6.0, -2.6, -0.3], "optB88-vdW": [1.44, 1.69, -3.9, -0.9, 1.2], "RPBE": [1.24, 1.66, -3.6, -0.6, 1.4], "bonds_at_the_saddle": "Cl–H 1.53 Å", "log10_prefactor": 14.0}, {"step": "HCl* → HCl(g)", "times": "3", "rev-vdW-DF2": [0.2, 0.2, 12.0, 12.2, 12.3], "r²SCAN+rVV10": [0.2, 0.2, 12.0, 12.2, 12.3], "optB88-vdW": [0.23, 0.23, 11.7, 11.9, 12.1], "RPBE": [-0.01, 0.0, 13.0, 13.1, 13.1], "log10_prefactor": 13.9}, {"step": "H* + O* → OH*", "times": "4", "rev-vdW-DF2": [-0.78, 0.72, 5.7, 6.9, 7.8], "r²SCAN+rVV10": [-0.86, 0.81, 4.8, 6.1, 7.1], "optB88-vdW": [-0.68, 0.81, 4.7, 6.1, 7.1], "RPBE": [-0.75, 0.88, 4.0, 5.5, 6.6], "bonds_at_the_saddle": "O–H 1.48 Å", "log10_prefactor": 13.3}, {"step": "OH* + H* → H2O*", "times": "4", "rev-vdW-DF2": [1.16, 1.65, -4.2, -1.2, 0.8], "r²SCAN+rVV10": [1.35, 1.85, -6.3, -3.0, -0.6], "optB88-vdW": [1.26, 1.77, -5.5, -2.4, -0.1], "RPBE": [1.13, 1.73, -5.1, -2.0, 0.2], "bonds_at_the_saddle": "O–H 1.32 Å", "log10_prefactor": 13.2}, {"step": "H2O* → H2O(g)", "times": "4", "rev-vdW-DF2": [0.26, 0.26, 12.7, 13.0, 13.1], "r²SCAN+rVV10": [0.35, 0.35, 11.8, 12.2, 12.5], "optB88-vdW": [0.25, 0.25, 12.9, 13.1, 13.1], "RPBE": [-0.05, 0.0, 13.0, 13.1, 13.1], "log10_prefactor": 15.3}]}]}, "competing_reactions": {"fastest_steps_of_each_reactant_and_ligand": {"Ni(acac)2*": [{"step": "Ni(acac)2* → Ni(acac)* + acac*", "values": "as above"}, {"step": "Ni(acac)2* → Ni(acac)2(g)", "rev-vdW-DF2": [1.79, 1.79, -0.3, 2.9, 5.2], "r²SCAN+rVV10": [2.41, 2.41, -6.9, -2.5, 0.6], "optB88-vdW": [1.97, 1.97, -2.2, 1.4, 3.9], "RPBE": [-0.11, 0.0, 13.0, 13.1, 13.1], "log10_prefactor": 18.7}, {"step": "Ni(acac)2* + H* → Ni(acac)* + Hacac*", "note": "Its top isn't a converged saddle, but is held where a learned potential's was.", "rev-vdW-DF2": [-1.5, 1.3, 2.9, 4.0], "r²SCAN+rVV10": [-0.99, 1.13, -1.0, 1.0, 2.4], "optB88-vdW": [-1.36, 0.95, 0.9, 2.5, 3.7], "RPBE": [-1.17, 1.44, -4.3, -1.7, 0.1], "log10_prefactor": 10.9}], "Si2Cl6*": [{"step": "Si2Cl6* → Si2Cl6(g)", "rev-vdW-DF2": [0.49, 0.49, 12.4, 13.1, 13.1], "r²SCAN+rVV10": [0.51, 0.51, 12.2, 13.0, 13.1], "optB88-vdW": [0.65, 0.65, 10.7, 11.7, 12.4], "RPBE": [-0.38, 0.0, 13.0, 13.1, 13.1], "log10_prefactor": 17.4}, {"step": "Si2Cl6* → SiCl2SiCl3* + Cl*", "values": "as above"}, {"step": "Si2Cl6* → 2 SiCl3*", "note": "Its top isn't a converged saddle, but is held where a learned potential's was.", "rev-vdW-DF2": [-1.41, 2.0, 3.9, 5.2], "r²SCAN+rVV10": [-1.57, 1.26, -0.4, 1.9, 3.5], "optB88-vdW": [-1.39, 1.04, 1.9, 3.8, 5.1], "RPBE": [-0.98, 1.57, -3.8, -0.9, 1.2], "log10_prefactor": 12.9}], "H2*": [{"step": "H2* → H2(g)", "values": "as above"}, {"step": "H2* → 2 H*", "values": "as above"}], "acac*": [{"step": "acac* → CH3C(O)CHC(CH2)O* + H*", "values": "as above"}]}, "the_precursor_alone": {"about": "One dose and purge of the precursor on the clean face at 400 °C, in rev-vdW-DF2's simulation.", "gases_given_off_less_taken_up_per_nm2": {"CH3C(O)CHCCH2(g)": 7.5, "Ni(acac)2(g)": -4.6, "H2(g)": 3.2, "CH3CCH(g)": 1.7, "C2H4(g)": 1.4, "C2H2(g)": 0.27, "H2O(g)": 0.0088}, "left_on_each_nm2": {"O*": 11, "Si*": 0.35}, "one_of_its_routes": "NiSi2(s) + Ni(acac)2(g) → 2 NiSi(s) + 2 CH3C(O)CHCCH2(g) + H2(g) + 2 O*", "steps": [{"step": "Ni(acac)2(g) → Ni(acac)2*", "values": "as above"}, {"step": "Ni(acac)2* → Ni(acac)* + acac*", "values": "as above"}, {"step": "Ni(acac)* → Ni* + acac*", "values": "as above"}, {"step": "acac* → CH3C(O)CHC(CH2)O* + H*", "times": "2", "values": "as above"}, {"step": "CH3C(O)CHC(CH2)O* → CH3C(O)CHCCH2* + O*", "times": "2", "values": "as above"}, {"step": "CH3C(O)CHCCH2* → CH3C(O)CHCCH2(g)", "times": "2", "values": "as above"}, {"step": "2 H* → H2*", "values": "as above"}, {"step": "H2* → H2(g)", "values": "as above"}, {"step": "Ni* → Ni(s)", "values": "as above"}, {"step": "NiSi2(s) → NiSi(s) + Si*", "times": "2", "reaction_energy_eV": {"rev-vdW-DF2": 0.1, "r²SCAN+rVV10": 0.3, "optB88-vdW": -0.01, "RPBE": 0.04}}, {"step": "1/2 Ni(s) + Si* → 1/2 NiSi2(s)", "times": "2", "values": "as above"}]}, "by_thermodynamics": {"about": "Each reactant's most favourable overall reaction by itself or with the film, whatever its rate, among the calculated solids and this network's gases, by rev-vdW-DF2's free energy at 300 °C.", "Ni(acac)2": {"reaction": "13 NiSi2(s) + Ni(acac)2(g) → 14 NiSi(s) + 2 SiO2(s) + 10 SiC(s) + 7 H2(g)", "electronic energy, and free energy at 200, 300 and 400 °C with each gas at 1 bar, in eV": {"rev-vdW-DF2": [-15.15, -18.74, -19.17, -19.61], "r²SCAN+rVV10": [-15.16, -18.76, -19.19, -19.63], "optB88-vdW": [-16.66, -20.26, -20.69, -21.13], "RPBE": [-10.45, -14.05, -14.48, -14.92]}, "agreement": "The functionals agree on the sign at 300 °C, where they differ by up to 6.21 eV, or 34% of its mean size."}, "Si2Cl6": {"reaction": "Si2Cl6(g) → 1/2 Si(s) + 3/2 SiCl4(g)", "electronic energy, and free energy at 200, 300 and 400 °C with each gas at 1 bar, in eV": {"rev-vdW-DF2": [-0.11, -0.37, -0.41, -0.46], "r²SCAN+rVV10": [-0.16, -0.42, -0.46, -0.51], "optB88-vdW": [-0.07, -0.33, -0.38, -0.42], "RPBE": [-0.11, -0.38, -0.42, -0.47]}, "agreement": "The functionals agree on the sign at 300 °C, where they differ by up to 0.08 eV, or 19% of its mean size."}, "H2": "none"}, "decomposition_in_the_gas": {"method": "Single points in Gaussian bases in our DFT code, on PBE0-D3(BJ) structures, for the single steps that a search with the learned potential OrbMol-v2 found likeliest. Saddles have transition-state theory's rates, and bonds that break without one a ceiling, from rejoining at every collision. The rates are for 10 Pa of the vapour in 100 Pa of N2, and are forward ones alone, so less is lost where the products rejoin. Surfaces, chains and routes of several steps aren't counted, and can be far faster. Against 5 measured rates of silanes' and aluminium alkyls' eliminations at high pressure, the rates were off by a mean factor of 18.1 in ωB97M-V, 19.8 in PBE0-D3(BJ) and 86.0 in r²SCAN-D4. As free-energy barriers, in ωB97M-V, 8 differences between them of over 0.2 eV (0.68 on average) were 29% off, and 100% had the right sign. So ωB97M-V missed our pass mark (tenfold, with differences under 50% off and 85% right in sign). No transition metal's rate was checked, nor the slowing at low pressure. These rates aren't in the simulation.", "Ni(acac)2": {"fastest_at_400_°C": "Ni(acac)2 → Ni(acac)(CH3) + CH3C(O)CHCO", "doubts": ["Some of these results are doubtful; see the notes after them."], "log10 of a ceiling on the calculated channels' forward rate per second at 200, 300 and 400 °C": {"ωB97M-V": [-10.2, -6.0, -3.0], "PBE0-D3(BJ)": [-9.4, -5.3, -2.4], "r²SCAN-D4": [-10.0, -4.3, -0.3], "ωB97M(2)": [-12.4, -6.2, -1.9], "CCSD(T)": [-10.5, -4.7, -0.6]}, "notes_on_the_results": {"doubts": ["The fastest channel, Ni(acac)2 → Ni(acac)(CH3) + CH3C(O)CHCO, needs a change of spin, so its real rate may be lower by many powers of ten.", "ωB97M-V's barrier of Ni(acac)2 → Ni(acac)(CH3) + CH3C(O)CHCO is 31 kJ/mol above CCSD(T)'s 192 (both electronic), so the main value is unsure."]}}, "Si2Cl6": {"fastest_at_400_°C": "Si2Cl6 → SiCl4 + SiCl2", "log10 of the calculated channels' forward rate per second at 200, 300 and 400 °C": {"ωB97M-V": [-7.2, -3.5, -1.0], "PBE0-D3(BJ)": [-7.7, -3.9, -1.3], "r²SCAN-D4": [-7.7, -4.0, -1.3], "ωB97M(2)": [-8.3, -4.4, -1.7], "CCSD(T)": [-8.8, -4.8, -2.1]}}, "H2": {"fastest_at_400_°C": "H2 → 2 H", "log10 of a ceiling on the calculated channels' forward rate per second at 200, 300 and 400 °C": {"ωB97M-V": [-39.8, -31.6, -25.8], "PBE0-D3(BJ)": [-38.0, -30.1, -24.5], "r²SCAN-D4": [-39.4, -31.3, -25.6], "ωB97M(2)": [-39.8, -31.6, -25.8], "CCSD(T)": [-40.2, -31.9, -26.1]}}}}, "simulated_growth": {"about": "Simulated every 25 °C. Growth is the metal's atoms a nm² in the last cycle, and counts from 0.15. It's unlimited, as in chemical vapour deposition, if it's over 30 or if a dose of the precursor by itself still deposits over a quarter as much after 200 to 1,900 s of it, on the shared steps, which lack any traps or routes that this cycle's add. That deposit may then still be changing, by tenfold or more. What one reactant deposits otherwise is named at about that share, and etching is a net loss of the metal. Such rates assume an endless supply of gas. Self-limited growth needn't be saturated, since the cycle may clear the residues that stop a reactant by itself. A window is where growth is self-limited, the metal's share of the deposit is within 9 at.% of the film's, the precursor doesn't go on depositing with its residues, and no foreign solid is named. One is named only if it's favoured at the end of every dose (in unlimited growth, of the precursor's), among the elements and the incomplete set of compounds, nearly all binary, that were calculated. The face also has to hold over one atom a nm² of each of its foreign elements, even if only in whole ligands, so a solid may be favoured within a window too. Of several, the one that gains most for each of its atoms is named, though another may be more stable. All four functionals put every checked deposition from a halide, a carbonyl or RuO4 too far uphill, by about half of its enthalpy's mean size, so a lack of growth, or etching, may be false even where they agree.", "doubt": "The precursor's carbon has no sink in the model's main runs, so any that stays shuts the face, and limits the growth by assumption. A lack of deposition by the precursor alone, or a window's upper end, is therefore no sign that it's stable. In the other limit, if its carbon can also become graphite with no barrier, which may be too easy, the precursor alone still stops up to 650 °C in rev-vdW-DF2. Other residues, or fragments that don't reach bare C, can still shut the face, so that is no sign of stability either. Near or below the simulated amounts of O*, DFT's layers rebuild the face or react, so their saturation is unsure, and a real face may go on reacting.", "rev-vdW-DF2": {"outcomes": {"50 to 500 °C": "no growth of NiSi2, with solid SiO2 favoured", "525 to 650 °C": "self-limited growth, off the film's composition, with solid SiO2 favoured"}, "°C": [100, 150, 200, 250, 300, 350, 400], "Ni in a cycle": [0.0062, 0.016, 0, 0, 0, 0, 0.01], "Si in a cycle": [0, 0.015, 0, 0.0055, 0.031, 0.0066, 0.021], "Ni from the precursor alone, with no sink for its carbon": [0, 0.022, 0, 0, 0, 0, 0], "Ni from the precursor alone, if its residues can form solids, and its carbon graphite, with no barrier": [0, 0.022, 0, 0, 0, 0, 0], "still_changing_in_the_last_cycle": "150 and 325 °C", "C left in broken ligands by its first dose": [20, 21, 19, 5.0, 0.69, 0.46, 0.047], "at_400_°C_where_the_cycles_give_no_growth": {"left_on_each_nm2": {"O*": 11, "Si*": 5.9, "Cl*": 0.061}, "most_limiting_step": "OH* + H* → H2O*, in the dose and purge of H2. Its barrier on the bare face is 1.65 eV. Made ten times faster both ways, it raises the growth a few cycles later from 0.01 to 0.097, the most of 23 tried that pile up no residue. Over the last 20 of 200 more cycles the mean growth is 0.092 with that haste, and 0.01 without."}}, "r²SCAN+rVV10": {"outcomes": {"50 to 500 °C": "no growth of NiSi2, with solid SiO2 favoured", "525 °C": "self-limited growth, with solid SiO2 favoured", "550 to 650 °C": "self-limited growth, off the film's composition, with solid SiO2 favoured"}, "°C": [100, 150, 200, 250, 300, 350, 400], "Ni in a cycle": [0, 0.013, 0, 0, 0, 0.0057, 0.017], "Si in a cycle": [0, 0, 0, 0, 0, 0.015, 0.064], "Ni from the precursor alone, with no sink for its carbon": [0, 0.011, 0, 0, 0, 0, 0], "Ni from the precursor alone, if its residues can form solids, and its carbon graphite, with no barrier": [0, 0.011, 0, 0, 0, 0, 0], "still_changing_in_the_last_cycle": "425 °C", "C left in broken ligands by its first dose": [20, 18, 17, 17, 8.4, 0.58, 0.55], "at_400_°C_where_the_cycles_give_no_growth": {"left_on_each_nm2": {"O*": 11, "Cl*": 1.2, "Si*": 0.093}, "most_limiting_step": "OH* + H* → H2O*, in the dose and purge of H2. Its barrier on the bare face is 1.85 eV. Made ten times faster both ways, it raises the growth a few cycles later from 0.017 to 0.16, the most of 21 tried that pile up no residue. Over the last 20 of 200 more cycles the mean growth is 0.14 with that haste, and 0.017 without."}}, "optB88-vdW": {"outcomes": {"50 to 650 °C": "no growth of NiSi2, with solid SiO2 favoured"}, "°C": [100, 150, 200, 250, 300, 350, 400], "Ni in a cycle": [0.016, 0, 0, 0, 0, 0, 0], "Si in a cycle": [0, 0, 0, 0, 0, 0, 0], "Ni from the precursor alone, with no sink for its carbon": [0.014, 0, 0, 0, 0, 0, 0], "Ni from the precursor alone, if its residues can form solids, and its carbon graphite, with no barrier": [0.014, 0, 0, 0, 0, 0, 0], "still_changing_in_the_last_cycle": "125 °C", "C left in broken ligands by its first dose": [20, 23, 17, 4.5, 0.56, 0.12, 0.0056], "at_400_°C_where_the_cycles_give_no_growth": {"left_on_each_nm2": {"O*": 11, "Cl*": 1.3, "Si*": 0.32}, "most_limiting_step": "OH* + H* → H2O*, in the dose and purge of H2. Its barrier on the bare face is 1.77 eV. Made ten times faster both ways, it raises the growth a few cycles later from 0.00086 to 0.0039, the most of 19 tried that pile up no residue. Over the last 20 of 200 more cycles the mean growth is 0.0039 with that haste, and 0.00086 without."}}, "RPBE": {"outcomes": {"50 to 650 °C": "no growth of NiSi2"}, "°C": [100, 150, 200, 250, 300, 350, 400], "Ni in a cycle": [0, 0, 0, 0, 0, 0, 0], "Si in a cycle": [0, 0, 0, 0, 0, 0, 0], "Ni from the precursor alone, with no sink for its carbon": [0, 0, 0, 0, 0, 0, 0], "Ni from the precursor alone, if its residues can form solids, and its carbon graphite, with no barrier": [0, 0, 0, 0, 0, 0, 0], "C left in broken ligands by its first dose": [0, 0, 0, 0, 0, 0, 0], "at_400_°C_where_the_cycles_give_no_growth": {"left_on_each_nm2": {"Si*": 1.5}, "most_limiting_step": "Ni(acac)2* → Ni(acac)* + acac*, in the dose and purge of Ni(acac)2. Its barrier on the bare face is 0.58 eV. Made ten times faster both ways, it raises the growth a few cycles later from 1.8e-08 to 1.8e-07, the most of 9 tried that pile up no residue. Over the last 20 of 200 more cycles the mean growth is 1.8e-07 with that haste, and 1.8e-08 without."}}, "rev-vdW-DF2, if every adsorbate crowds every other": {"50 to 650 °C": "no growth of NiSi2, with solid SiO2 favoured"}, "rev-vdW-DF2, if a metal atom can join or leave the film with one halogen, as at a kink": {"50 to 500 °C": "no growth of NiSi2, with solid SiO2 favoured", "525 to 650 °C": "self-limited growth, off the film's composition, with solid SiO2 favoured"}}, "one_simulated_cycle": {"about": "Cycle 99 of rev-vdW-DF2's simulation at 525 °C, on each nm². Only the largest amounts are given.", "doses": [{"dose": "Ni(acac)2", "gases_given_off_less_taken_up": {"CH3C(O)CHCCH2(g)": 0.28, "Ni(acac)2(g)": -0.18, "H2(g)": 0.17, "CH3CCH(g)": 0.078, "C2H2(g)": 0.072, "C2H4(g)": 0.0056}, "left_after_its_purge": {"O*": 11, "Ni*": 0.077}, "change_in_solids": {"Ni2Si(s)": 0.26, "Ni3Si2(s)": -0.087, "NiSi(s)": -0.081}}, {"dose": "Si2Cl6", "gases_given_off_less_taken_up": {"SiCl2(g)": 1.2, "Si2Cl6(g)": -0.65}, "left_after_its_purge": {"O*": 11, "Cl*": 1.5, "Ni*": 0.073}, "change_in_solids": {"Ni2Si(s)": -0.24, "Ni3Si2(s)": 0.12, "NiSi(s)": 0.11}}, {"dose": "H2", "gases_given_off_less_taken_up": {"HCl(g)": 1.5, "H2(g)": -1.2, "H2O(g)": 0.44}, "left_after_its_purge": {"O*": 11, "Ni*": 0.073}, "change_in_solids": {"Ni2Si(s)": 0.045, "Ni3Si2(s)": -0.023, "NiSi(s)": -0.022}}]}, "simulated_window_up_to_400_°C": {"rev-vdW-DF2": "none", "r²SCAN+rVV10": "none", "optB88-vdW": "none", "RPBE": "none", "agreement": "No functional has one.", "rev-vdW-DF2, if every adsorbate crowds every other": "none", "rev-vdW-DF2, if a metal atom can join or leave the film with one halogen, as at a kink": "none"}}